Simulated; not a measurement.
{"formula": "Te2Se", "space_group": "P6_3mc", "property": "point defect", "of": {"defect": "Se vacancy"}, "method": {"name": "HSE06 supercell at one k-point, with the atoms held where r²SCAN+rVV10 left them after a search in PBEsol, and corrected for its size", "program": "VASP 6.6.1, with our DFT code for the band gap and the permittivities, our DFT code for the step to the valence-band top, and pydefect 0.10.1 for the correction", "known_error": "Seven anion vacancies' levels were 0.5 eV from measured ones on average. Any check of this hybrid's levels against measurement, here or in the notes, used r²SCAN's step from the supercell's highest filled level to the valence-band top. None was repeated with the hybrid's own step, which is used here. That step is calculated in our DFT code, and is taken to be the same in VASP."}, "notes": ["Charges from +2 to −4 were calculated, in a supercell of 48 atoms whose images lie 10.8 Å apart. There, at one mean-value k-point, away from Γ, VASP relaxed 23 defect structures with PBEsol, and then, with r²SCAN+rVV10, the best at each charge that the defect held. A relaxation stops, often at its first step in the second functional, once it is predicted to gain under 4 meV more in the first or 8 meV in the second, and that gain is counted. One that runs out of steps may have up to 50 meV left. The size correction (after Kumagai and Oba) uses a static permittivity of 18 to 194 by axis.", "The remaining notes are on the crystal's structure and ground state.", "Without spin–orbit coupling, a narrow gap in r²SCAN+rVV10 of a compound of Sb, Te, Hg or Tl can be too wide as well as too narrow.", "With spin–orbit coupling a gap in r²SCAN+rVV10 is usually too narrow, so it needn't be nearer the real one than the gap without."], "caution": "Some of these results are doubtful; see the notes after them.", "values": {"host_band_gap_eV": 0.8, "stable_charges": [2, 0], "further_charges_may_be_stable": true, "transition_levels": [{"charges": "+2/0", "above_valence_band_eV": 0.66, "below_conduction_band_eV": 0.14}]}, "structure": {"cell": {"a": 4.07, "c": 12.738}, "sites": [["Te", "2a", 0, 0, 0], ["Te", "2b", "1/3", "2/3", 0.1472], ["Se", "2b", "1/3", "2/3", 0.7738]], "relaxed_in": "r²SCAN+rVV10", "starting_structure": "a calculated one from the Open Quantum Materials Database"}, "ground_state": {"method": "r²SCAN+rVV10", "program": "our DFT code", "energy_above_hull_meV_per_atom": 56, "magnetic_order": "none"}, "notes_on_the_results": {"notes": ["VASP then ran HSE06 on three of the defect's structures and on the perfect cell, with the atoms held. Those are the states that were stable in r²SCAN or might become so, and the hybrid hasn't tested any other charge. The valence-band top is the perfect cell's highest level, moved by HSE06's own step from its k-point to the true top, and the gap of 0.8 eV is HSE06's by our DFT code. These values leave out spin–orbit coupling, which narrows the ground state's gap by 0.31 eV. The step from the perfect cell's highest filled level to the valence-band top is 0.16 eV, by two HSE06 runs in our DFT code on r²SCAN+rVV10's structures: the perfect supercell at its one k-point, and the crystal's own cell on a k-mesh. Having only one k-point shifts that level, usually downwards through the exact exchange, and counting the step from it cancels that error.", "As the Fermi level rises through the gap, the defect's charge goes from +2 to 0. (+2/0) lies 0.66 eV above the valence-band top and 0.14 eV below the conduction-band bottom. It takes more than one electron at once, but there the charge +1 lies 0.03 eV higher, so near that a negative U isn't shown. No negative state was found to be stable in the gap.", "Counting from the valence-band top, the study from r²SCAN+rVV10's energies, in the same gap, has (+2/0) at 0.60 eV.", "At a charge of 0, its 3 nearest Te (at first 2.85 Å away) move by up to 0.1 Å outwards and 0.3 Å inwards. At a charge of +2, its 3 nearest Te (at first 2.85 Å away) move about 0.1 Å outwards.", "In r²SCAN another spin lay about as low at a charge of 0. The hybrid wasn't run with that spin, so such a charge may be more stable than it seems here.", "The remaining notes are on the crystal's structure and ground state.", "The crystal's relaxation began in space group Cmc2_1 with 6 atoms in the primitive cell, and ended within 0.03 Å of the higher symmetry of space group P6_3mc.", "The crystal lies 56 meV per atom above another structure of this formula, one from our own calculations in space group C2, whose strongest bonds, judged by their lengths, form chains."]}, "run_times": {"this_property": ["Our DFT code, r²SCAN single point, 2 runs (6 atoms): 11 s (48 k-points) and 18 s (243 k-points) on 4 vCPUs (AMD EPYC).", "Our DFT code, r²SCAN single point with band energies, 4 runs (6 atoms, 128 k-points): from 14 s (bands at 10 k-points) to 35 s (bands at 147 k-points) on 4 vCPUs (AMD EPYC), summing to 93 s.", "Our DFT code, HSE06 single point with band energies (6 atoms, 96 k-points, bands at 9 k-points): 2.6 min on 16 vCPUs (AMD EPYC).", "Our DFT code, r²SCAN single point with band energies (6 atoms, 96 k-points, bands at 4 k-points): 12 s on 4 vCPUs (AMD EPYC).", "Our DFT code, r²SCAN DFPT Γ-point phonons, permittivity and Born charges with their ground state (6 atoms, 243 k-points, 784-point k-mesh for the density and further k-points of its own for the field's response): 1.7 min on 16 vCPUs (AMD EPYC).", "pydefect, finite-size charge corrections, 28 runs: 2 to 4 s each on 4 vCPUs (AMD EPYC), summing to 76 s.", "Our DFT code, HSE06 single point of the perfect supercell for the step to the valence-band top (48 atoms, 1 k-point): 43 s on 16 vCPUs (Intel Xeon).", "Our DFT code, HSE06 single point with band edges for the step to the valence-band top (6 atoms, 98 k-points): 47 s on 16 vCPUs (Intel Xeon).", "Its runs, timed or not, include those on the perfect crystal, and the semilocal search for the defect's structures."]}}